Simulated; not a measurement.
{"formula": "SrCuScSe2S", "space_group": "Cmcm", "property": "point defect", "of": {"defect": "S vacancy"}, "method": {"name": "r²SCAN supercell at one k-point, searched from several starting structures in PBEsol, corrected for its size, and set against HSE06's band edges", "program": "VASP 6.6.1, with our DFT code for the band edges and the permittivity, and pydefect 0.10.1 for the correction", "known_error": "Seven anion vacancies' levels were 0.6 eV from measured ones on average; formation energies were 0.5 eV off for Schottky and Frenkel pairs, nearly all in halides, and a like calculation of neutral oxygen vacancies was 0.8 eV off."}, "notes": ["Charges from +2 to 0 were calculated, in a supercell of 60 atoms whose images lie 9.9 Å apart. There, at one mean-value k-point, away from Γ, VASP relaxed six defect structures with PBEsol, and then, with r²SCAN, the best at each charge that the defect held. A relaxation stops, often at its first step in the second functional, once it is predicted to gain under 4 meV more in the first or 8 meV in the second, and that gain is counted. One that runs out of steps may have up to 50 meV left. The size correction (after Kumagai and Oba) uses a static permittivity of 14 to 21 by axis.", "The remaining notes are on the crystal's structure and ground state.", "r²SCAN puts Cu's and Ag's filled d levels too high, so such a compound's gap is typically 0.6 to 1.1 eV too narrow, and can close."], "caution": "Some of these results are doubtful; see the notes after them.", "structure": {"cell": {"a": 3.935, "b": 13.292, "c": 9.914}, "sites": [["Sr", "4c", 0, 0.2606, 0.25], ["Cu", "4c", 0, 0.5253, 0.25], ["Sc", "4a", 0, 0, 0], ["Se", "8f", 0, 0.3635, 0.5564], ["S", "4c", 0, 0.9319, 0.25]], "relaxed_in": "r²SCAN", "starting_structure": "a calculated one from the Open Quantum Materials Database"}, "values": {"host_band_gap_eV": 1.62, "stable_charges": [2, 0], "further_charges_may_be_stable": true, "transition_levels": [{"charges": "+2/0", "above_valence_band_eV": 0.63, "below_conduction_band_eV": 0.98}], "formation_energy_with_fermi_level_at_valence_band_top_eV": {"+2": 1.1, "+1": 1.91, "0": 2.36}, "formation_energy_with_fermi_level_in_mid_gap_eV": 2.36, "growth_for_these_energies": {"favours_the_defect": "most", "chemical_potentials_from_elements_at_0_K_eV": {"S": -1.26}, "in_equilibrium_with": ["elemental Cu", "solid SrSe from the Materials Project", "solid SrSc₂S₄ from the Materials Project", "solid SrSc₂Se₄ (structure by analogy)"]}, "opposite_growth": {"chemical_potentials_from_elements_at_0_K_eV": {"S": -0.32}, "in_equilibrium_with": ["elemental Se", "solid SrSe from the Materials Project", "solid SrSc₂S₄ from the Materials Project", "solid CuSe from our own calculations"], "adds_to_formation_energy_eV": 0.94}, "capture_of_a_carrier": {"charge_before": 1, "captures": "hole", "zero_phonon_line_eV": 0.81, "relaxation_energy_eV": 0.41, "mean_phonon_energy_meV": 20, "huang_rhys_factor": 20.8, "classical_barrier_to_nonradiative_capture_eV": 0.1, "emission_peak_if_radiative_eV": 0.4, "emission_width_at_300_K_eV": 0.35}}, "ground_state": {"method": "r²SCAN", "program": "our DFT code", "energy_above_hull_meV_per_atom": 0, "magnetic_order": "none"}, "notes_on_the_results": {"notes": ["Aligned by the mean electrostatic potential, HSE06's valence-band top lies 0.49 eV below r²SCAN's, and its conduction-band bottom 0.15 eV above r²SCAN's, whose gap is 0.98 eV with the supercell's settings. Unless it is said below, a deep level stays put while those edges move, so its depth changes by that edge's shift.", "The level (+2/0) takes more than one electron at once (negative U), and there the charge +1 lies 0.18 eV higher.", "At a charge of +2, its 2 nearest Cu (at first 2.33 Å away) move about 0.45 Å outwards, and its 2 nearest Sc (at first 2.64 Å away) move about 0.2 Å outwards. At a charge of 0, its 2 nearest Cu (at first 2.33 Å away) move about 0.6 Å inwards, and its 2 nearest Sc (at first 2.64 Å away) move about 0.1 Å outwards.", "At a charge of +1 the defect can capture a hole from the valence-band top, which frees 0.81 eV. The atoms then move, by 3.6 amu^½ Å in mass-weighted distance, and give 0.41 eV to phonons, so the emission peaks at 0.40 eV. Of that relaxation, 0.13 eV is the correction for the cell's size, mostly for the ions' polarisation beyond it. The motion and its forces are only those within the cell. By the forces that set off that motion, the phonons' mean energy is 20 meV, and so the Huang–Rhys factor is 21. That makes the band 0.21 eV wide at half its height in the cold, and 0.35 eV at 300 K. The two states' parabolas cross 0.10 eV up, which is the classical barrier to capture without light. Any error in HSE06's gap passes into these energies. This capture is at the level (+2/+1), 0.81 eV above the valence-band top and 0.81 eV below the conduction-band bottom. That isn't among the levels above, since the state at a charge of +1 misses being stable by 0.18 eV where it comes nearest. In that state, with one unpaired electron and 52% of the atoms' spin on two Sc, its 2 nearest Cu (at first 2.33 Å away) move about 0.25 Å outwards, and its 2 nearest Sc (at first 2.64 Å away) move about 0.1 Å outwards. Stiff modes rule the phonons' mean energy, so the Huang–Rhys factor is a lower bound. In our tests in GaN, this method's emission peaks were 0.15 to 0.9 eV too low.", "No run was made at a negative charge, since the search stops where PBEsol shows no level of the defect's own for more electrons, so such a state isn't ruled out."]}, "run_times": {"this_property": ["Our DFT code, r²SCAN single point (12 atoms, 48 k-points): 14 s on 4 vCPUs (Intel Xeon).", "Our DFT code, HSE06 single point with band energies (12 atoms, 81 k-points, bands at 1 k-point): 94 s on 16 vCPUs (AMD EPYC).", "Our DFT code, r²SCAN single point with band energies (12 atoms, 96 k-points, bands at 4 k-points): 33 s on 4 vCPUs (Intel Xeon).", "Our DFT code, r²SCAN DFPT Γ-point phonons, permittivity and Born charges with their ground state (12 atoms, 96 k-points, further k-points of its own for the field's response): 53 s on 16 vCPUs (AMD EPYC).", "pydefect, finite-size charge corrections, 8 runs: 2 to 3 s each on 4 vCPUs (AMD EPYC), summing to 18 s.", "Its runs, timed or not, include those on the perfect crystal, and any on an element, but not those behind its hull of competing phases."]}}